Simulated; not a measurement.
{"formula": "Hf4FeCo2", "space_group": "R-3m", "property": "magnetic ground state among collinear orders", "method": {"name": "r²SCAN", "program": "dft", "known_error": "On metals of V to Ni other than oxides and halides in our tests, it told rightly whether a magnet has a net moment or is an antiferromagnet in 82 of 96, made strong magnets' net moments 14% too large on average, and gave moments to 13 of 22 that have no magnetic order. Its competing phases and elements may have used any of our builds. Put on one zero, their energies agreed within 0.13 meV per atom in nine of ten, but about one magnetic run in fifty ended in another state."}, "notes": ["The moments are spins alone, and a site's is that within a sphere whose radius is about 0.4 of its atom's shortest bond.", "The values with spin–orbit coupling rest on a further run, with no atom moved and the spins started along c. All the others leave it out.", "r²SCAN puts the magnetic metals Cr, Fe and Co too low in energy beside many of their compounds, so one that has been made can seem unstable, most of all where that element is among its competing phases.", "Plain r²SCAN's moments in the antiferromagnetic metals that we tested were about right where the measured ones are large, but 1 to 2 μB too high where those are about 2 μB or less. Plain r²SCAN also gives moments, small or large, to many metals that have no magnetic order."], "caution": "Some of these results are doubtful; see the notes after them.", "structure": {"cell": {"a": 4.409, "c": 21.41}, "sites": [["Hf", "6c", 0, 0, 0.1266], ["Hf", "6c", 0, 0, 0.3774], ["Fe", "3a", 0, 0, 0], ["Co", "6c", 0, 0, 0.2518]], "relaxed_in": "r²SCAN", "starting_structure": "a calculated one from the Alexandria database"}, "values": {"magnetic_order": "antiferromagnetic", "kind_of_order_is_decided_in_this_method": true, "net_moment_μB_per_formula_unit": 0.0, "site_moments_μB": {"Fe": [1.01, -1.01], "Co": [0.91, -0.91]}, "with_spin_orbit": {"sizes_of_spin_moments_μB": {"Fe": 1.01, "Co": 0.91}}, "without_it_on_the_same_k_points": {"sizes_of_spin_moments_μB": {"Fe": 1.01, "Co": 0.92}}, "list_of_orders": [{"order": "the ground state's order (spins opposed in 1/3 of the Co–Fe pairs at 3.08 Å and 2/3 of the Co–Co pairs at 4.46 Å)", "energy_meV_per_magnetic_atom": -12.2}, {"order": "spins opposed in 1/3 of the Co–Fe pairs at 3.08 Å and 1/3 of the Co–Co pairs at 4.46 Å", "energy_meV_per_magnetic_atom": -1.7}, {"order": "parallel spins on Fe and Co", "energy_meV_per_magnetic_atom": 0}]}, "ground_state": {"method": "r²SCAN", "program": "dft", "energy_above_hull_meV_per_atom": 143}, "notes_on_the_results": {"notes": ["By their coarse meshes of k-points, the list's energies can be several meV off.", "Spins are opposed in 1/3 of the Co–Fe pairs at 3.09 Å and in 2/3 of the Co–Co pairs at 4.32 Å.", "This is the lowest state found from 15 collinear starts. The list's distances and energies, per Fe or Co atom, are from rougher runs with fewer k-points, on the structure relaxed from parallel spins. With the two compared states relaxed and with the full k-points, this state lies 12.7 meV per Fe or Co atom below the state whose large Fe and Co spins are parallel. The list leaves out further states, from +0.1 up.", "In its magnetic order, a distortion strains the crystal by up to 0.3% and shifts atoms by up to 0.01 Å, which is averaged out in the structure that is given."]}}